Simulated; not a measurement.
{"step": "AlH2(CH3O)* → AlH2* + CH3O*", "face": "D0₂₃-ZrAl₃(110)", "about": "Part of a network of reactions for the thermal atomic layer deposition of ZrAl3 on itself. The slab was cut from the crystal at rev-vdW-DF2's lattice (a = 4.007, c = 17.296 Å), and is 8.6 Å thick, with its lowest 57% of atoms held and Al outermost. In rev-vdW-DF2 it had the lowest surface energy of 26 endings of 5 low-index faces that aren't polar, each in its smallest cell, at chemical potentials midway between those of the film's equilibria with its two neighbouring solids. In rev-vdW-DF2's tests of this slab with Cl, CO and an adatom, a finer k-mesh than the energies' moved an energy of adsorption by up to 0.03 eV (1.9%), a wider cell (where the site was the same) by 0.01 eV (0.7%), and more held layers by 0.05 eV (3.6%), where the percentages are of those energies' mean size. The film is taken to be this form of the crystal, though it may grow in another, or be amorphous.", "method": "Plane-wave PAW DFT in our DFT code. rev-vdW-DF2 made the structures and vibrations, from starts that learned potentials proposed, and r²SCAN+rVV10, optB88-vdW and RPBE are single points on those structures. optB88-vdW is close kin to rev-vdW-DF2, so their agreement shows little, and RPBE has no dispersion, so it binds large fragments too weakly. A star marks what is adsorbed. Each fragment is alone in its cell on a clean face, where a film that grows is crowded and rough. Energies are electronic, with no zero-point energy unless they say so. The slab is Al66Zr18, with its lowest 48 atoms held, in a cell of 1.47 nm² by 25 Å, with a dipole correction. Its k-mesh is 2×2 shifted for structures and 3×3 shifted for energies, which are extrapolated from a Gaussian smearing of 0.2 eV. Each energy had a search for lower electronic states. rev-vdW-DF2's also tested for a magnet, and the other methods have spin only where it found one. Wavenumbers are with the slab held still, so by the reduced mass the stretch of a bond to one of its atoms is too low, by up to about half where that atom is much the lighter. Reactants and products are each at their lowest found, and apart, from runs that aren't among those timed here. Free molecules and solids were relaxed in rev-vdW-DF2 too, in cells and meshes of their own, and each method has one cutoff for them and the slab. Atoms count as bonded within 1.22 times the sum of their covalent radii plus 0.1 Å, and hollows of different stacking aren't told apart.", "search": "The learned potential PET-MAD began 18 scans and 40 guesses with the bonds half made, and refined the lowest, which it also tried at 24 other places. Another learned potential climbed from 32 copies of the lowest tops. DFT tried 2 of the lowest paths, and a lower one may exist. Moves between sites and conformers are taken to be faster than the step. One calculator jumped between all these structures, which is the likely cause of any warning on its trajectory's energy.", "known_errors": ["Against 15 barriers of small molecules on Ru, Rh, Ir and NiAl, derived from measurements (three are those of functionals that match molecular beams, one of them RPBE), the mean absolute error was 0.41 eV (46% of the mean size) in rev-vdW-DF2, 0.50 (55%) in r²SCAN+rVV10, 0.35 (39%) in optB88-vdW and 0.16 (18%) in RPBE. On average rev-vdW-DF2 put the 7 from the gas 0.56 eV (77%) too low, the 5 splittings on the surface 0.29 eV (31%) too low and the 3 recombinations 0.28 eV (22%) too high. In rev-vdW-DF2, 29 differences between them of over 0.2 eV (0.87 on average) were 58% off, and 86% had the right sign. So rev-vdW-DF2 missed our pass mark (0.2 eV and 25%, with differences under 50% off and 85% right in sign). RPBE met it. Trends between faces are barely tested. No measured case had a halogen, a precursor or a large ligand, or was on Mo or a silicide.", "In all 26 whole reactions that were checked against tabulated enthalpies (of metal halides, carbonyls and RuO₄), all four methods put the way from the gaseous precursor to the film too far uphill, by a mean 1.6 to 1.9 eV a molecule (47% to 57% of the mean size). Their spread doesn't show this error, and how it's shared among the steps is unknown.", "A random 162 steps were searched again on PET-MAD alone, about three times as hard and from another seed. In rev-vdW-DF2 its top was over 0.1 eV lower (about 14% of a typical barrier) in 24, and that much higher in 11. Only 10 of the lower ones were converged saddles that lead to the products, and those were at most 0.5 eV lower.", "As a test of the program alone, VASP made r²SCAN+rVV10 single points on the same structures for 1099 steps of smaller fragments without spin. Its barriers differed from our DFT code's by a mean 0.004 eV (0.6% of their mean size), and by at most 0.03."], "outcome": "The top is a saddle that was converged on DFT's forces, with a negative curvature along its mode. DFT relaxations from its two sides gave the structures before and after it. Those could stop at 0.05 eV/Å, so either may be a shelf and no true minimum.", "top_above_the_reactants_eV": {"rev-vdW-DF2": 0.7, "r²SCAN+rVV10": 0.78, "optB88-vdW": 0.73, "RPBE": 0.72, "range": "0.08 eV, 11% of their mean size (0.08 eV without RPBE)"}, "top_above_the_free_molecule_eV": {"rev-vdW-DF2": -1.81, "r²SCAN+rVV10": -2.0, "optB88-vdW": -1.75, "RPBE": -1.15, "range": "0.85 eV, 51% of their mean size (0.25 eV without RPBE)", "signs": "agree"}, "reaction_energy_eV": {"rev-vdW-DF2": 0.25, "r²SCAN+rVV10": 0.26, "optB88-vdW": 0.29, "RPBE": 0.24, "range": "0.05 eV, 19% of their mean size (0.04 eV without RPBE)", "signs": "agree"}, "rates": {"about": "By transition-state theory, at kT/h over the highest in free energy of the top and the two sides, with no tunnelling, diffusion or count of equivalent paths. Where two fragments meet, a constant is per site, and is to be multiplied by both coverages. The adsorbate's atoms vibrate harmonically on a rigid slab, with imaginary modes and those under 50 cm⁻¹ raised to that, which understates the entropy of what is loosely bound.", "°C": [200, 300, 400], "forward": {"rev-vdW-DF2_zero_point_change_to_the_top_eV": -0.02, "rev-vdW-DF2_prefactor_over_the_top_at_300_°C_per_s": "3.7e+12", "log10_rate_constant_per_s": {"rev-vdW-DF2": [5.3, 6.6, 7.5], "r²SCAN+rVV10": [4.5, 5.9, 7.0], "optB88-vdW": [5.0, 6.3, 7.3], "RPBE": [5.1, 6.4, 7.4], "range": [0.8, 0.7, 0.5], "range_without_RPBE": [0.8, 0.7, 0.5]}}, "backward": {"rev-vdW-DF2_zero_point_change_to_the_top_eV": 0.0, "rev-vdW-DF2_prefactor_over_the_top_at_300_°C_per_s": "3.0e+12", "log10_rate_constant_per_s": {"rev-vdW-DF2": [7.6, 8.5, 9.1], "r²SCAN+rVV10": [6.9, 7.9, 8.6], "optB88-vdW": [7.7, 8.6, 9.1], "RPBE": [7.4, 8.3, 8.9], "range": [0.8, 0.7, 0.5], "range_without_RPBE": [0.8, 0.7, 0.5]}}, "from_the_gas": {"about": "Of an ideal gas that is trapped at every collision, and then either leaves or takes this step, on 15 sites a nm².", "collisions_per_site_and_s_at_10_Pa": [10000.0, 9500.0, 8700.0], "log10_chance_per_collision": {"rev-vdW-DF2": [0.0, 0.0, 0.0], "r²SCAN+rVV10": [0.0, 0.0, 0.0], "optB88-vdW": [0.0, 0.0, 0.0], "RPBE": [0.0, 0.0, 0.0], "range": [0.0, 0.0, 0.0], "range_without_RPBE": [0.0, 0.0, 0.0]}}}, "in_rev-vdW-DF2": {"apart": {"AlH2(CH3O)*": "Al to 3 Al and 1 Zr; O to 1 Al; H to 1 Al", "AlH2*": "Al to 3 Al and 1 Zr; H to 1 Al", "CH3O*": "O to 2 Al"}, "along_the_path": {"before": {"eV_against_the_top_on_the_structures_mesh": -0.58, "parting_Al1–O6_Å": 1.87, "bonded": "Al to 3 Al and 1 Zr; O to 1 Al; H to 1 Al"}, "top": {"eV_against_the_top_on_the_structures_mesh": 0.0, "parting_Al1–O6_Å": 2.36, "bonded": "Al to 2 Al and 1 Zr; O to 2 Al; H to 1 Al"}, "after": {"eV_against_the_top_on_the_structures_mesh": -0.45, "parting_Al1–O6_Å": 3.73, "bonded": "Al to 3 Al and 1 Zr; O to 2 Al; H to 1 Al"}}, "at_the_top": {"bonds_to_the_slab_Å": {"Al1–Al(s)": [2.66, 2.71], "Al1–Zr(s)": [2.86], "O6–Al(s)": [1.88, 2.38], "H7–Al(s)": [1.77]}, "own_bonds_Å": {"C2–H3": 1.1, "C2–H4": 1.1, "C2–H5": 1.1, "Al1–O6": 2.36, "C2–O6": 1.45, "Al1–H7": 1.77, "Al1–H8": 1.6}, "bader_charge_e": -1.3, "bader_charges_e": {"Al1": 1.21, "C2": 0.43, "H3": 0.02, "H4": 0.03, "H5": 0.01, "O6": -1.43, "H7": -0.88, "H8": -0.7}, "work_function_eV": {"clean": 4.21, "with_it": 4.06}, "d_band_centre_of_the_bonded_atoms_when_clean_eV": 1.24, "largest_move_of_a_slab_atom_Å": 0.22, "wavenumbers_cm-1": "183i 74 97 119 168 212 233 256 379 454 475 573 943 1131 1139 1182 1251 1411 1432 1445 1820 2924 2998 3019", "structure_Å": "Al1 0.00 0.00 1.26; C2 0.62 -2.93 2.65; H3 -0.24 -3.17 3.28; H4 1.26 -2.20 3.17; H5 1.21 -3.84 2.44; O6 0.14 -2.35 1.41; H7 -1.69 0.47 1.48; H8 0.52 0.17 2.76; Zr(s) 0.67 0.45 -1.48; Al(s) 1.28 -2.00 -0.05; Al(s) -2.00 1.01 -0.18; Al(s) -0.90 -3.95 -0.03"}}, "notes": ["No barrier was sought between the gas and its adsorbed state."], "run_times": ["a search for a fragment's poses with the learned potential PET-MAD (92 atoms): 574 s on 16 vCPUs (AMD EPYC).", "a search for a step's saddles with the learned potential PET-MAD (92 atoms): 847 s on 16 vCPUs (Intel Xeon).", "rev-vdW-DF2 search for a saddle and its ends in our DFT code, with the learned potential PET-MAD choosing the steps (92 atoms): 1,040 s on 16 vCPUs (Intel Xeon).", "rev-vdW-DF2 relaxation of a slab in our DFT code (84 atoms): 34 s on 16 vCPUs (Intel Xeon).", "rev-vdW-DF2 single point on a slab in our DFT code, with a search for lower electronic states, 3 runs (84 to 92 atoms): 63 to 536 s each on 16 vCPUs (AMD EPYC, Intel Xeon).", "r²SCAN+rVV10 single point on a slab in our DFT code, with a search for lower electronic states, 2 runs (84 to 92 atoms): 84 to 99 s each on 16 vCPUs (AMD EPYC).", "optB88-vdW single point on a slab in our DFT code, with a search for lower electronic states, 2 runs (84 to 92 atoms): 56 to 84 s each on 16 vCPUs (AMD EPYC, Intel Xeon).", "RPBE single point on a slab in our DFT code, with a search for lower electronic states, 2 runs (84 to 92 atoms): 31 to 81 s each on 16 vCPUs (AMD EPYC, Intel Xeon).", "searches for saddles and their ends with a learned potential, and not DFT (92 atoms): 31 s on one shared H100.", "rev-vdW-DF2 force constants of an adsorbate by finite differences in our DFT code, 2 runs (92 atoms): 305 to 417 s each on 16 vCPUs (AMD EPYC)."]}